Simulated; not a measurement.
{"formula": "PbZrS3", "space_group": "Pnma", "property": "relaxed structure and formation energy", "method": {"name": "r²SCAN", "program": "dft", "known_error": "On compounds other than oxides and halides in our tests, it missed measured formation enthalpies by 0.06 eV per atom and volumes by 1.6% on average. Its competing phases and elements may have used any of our builds. Put on one zero, their energies agreed within 0.13 meV per atom in nine of ten, but about one magnetic run in fifty ended in another state."}, "notes": ["A learned potential took the relaxation's first steps, and DFT finished it. No distortion of lower symmetry was looked for, except any that an order of spins or orbitals brings, so the crystal may be unstable against one.", "The values with spin–orbit coupling rest on a further run, with no atom moved. All the others leave it out. In our tests on four compounds of Pb, formation energies lay 0.12 eV per atom below measured enthalpies on average without the coupling, and 0.03 below with it.", "The hull is built from a list of measured and predicted phases of these elements, in the same method. Most of those were relaxed by a learned potential and then loosely by DFT, which in a few left the potential's cell as it was.", "In our tests the cohesive energies of 22 transition metals missed by 0.4 eV per atom on average, and a compound carries its elements' errors in proportion.", "Without spin–orbit coupling, which lowers free atoms of Tl, Pb, Bi and Po, the cohesive energy is too high.", "A label such as S1 counts that element's sites, in the structure's order.", "The formation energy is relative to fcc Pb, ω-Zr (lower in r²SCAN than its usual form) and orthorhombic S₈.", "Our list of phases has no other structure of this formula, so none was compared."], "caution": "Some of these results are doubtful; see the notes after them.", "values": {"formation_energy_eV_per_atom": -1.359, "energy_above_hull_meV_per_atom": 0, "cohesive_energy_eV_per_atom": 4.83, "band_gap_eV": 1.59, "gap_is_direct": true, "least_direct_gap_eV": 1.59, "density_g_per_cm3": 5.32, "volume_Å3_per_atom": 24.63, "magnetic_order": "none", "formation_energy_with_spin_orbit_eV_per_atom": -1.313, "band_gap_with_spin_orbit_eV": 1.58, "least_direct_gap_with_spin_orbit_eV": 1.58, "dimensions_of_bonding": 3, "is_polar": false, "nearest_neighbours_Å": {"Zr–S": 2.52, "Pb–S": 2.73}, "neighbours": {"Pb": "4 S (2 at 2.73, 1 at 2.90 and 1 at 3.12 Å) [PbS₄, all to one side, with angles of 80, 83, 88 and 156°; 2 more S at 3.49 Å]", "Zr": "6 S at 2.52 to 2.61 Å [ZrS₆ octahedron, angles 85 to 96°]", "S1": "3 Zr (1 at 2.59 and 2 at 2.61 Å) and 1 Pb at 3.12 Å", "S2": "2 Zr at 2.56 Å (96° apart) and 1 Pb at 2.90 Å", "S3": "1 Zr at 2.52 Å and 2 Pb at 2.73 Å"}, "shortest_distances_of_other_pairs_Å": {"Pb–Pb": 3.8, "Zr–Zr": 3.8, "Pb–Zr": 3.85}, "lowest_mixture_of_other_formulas": [{"formula": "ZrS2", "space_group": "P-3m1", "share_of_atoms": 0.6, "formation_energy_eV_per_atom": -1.793, "structure_is_from": "the Materials Project"}, {"formula": "PbS", "space_group": "Fm-3m", "share_of_atoms": 0.4, "formation_energy_eV_per_atom": -0.666, "structure_is_from": "the Materials Project"}], "energy_above_that_mixture_meV_per_atom": -17}, "measured": ["Measured at an unlisted temperature: a = 9.013 Å, b = 3.766 Å and c = 13.924 Å (Lelieveld and Ijdo, Acta Crystallographica B 34, 3348, 1978; COD 2107037). The relaxed volume is 4.2% larger. In the measured cell, the relaxed fractional coordinates put every atom within 0.09 Å of its measured place.", "Measured: volume 23.63 Å³/atom (diffraction)."], "structure": {"cell": {"a": 9.239, "b": 3.801, "c": 14.027}, "sites": [["Pb", "4c", 0.026, 0.25, 0.1734], ["Zr", "4c", 0.1659, 0.25, 0.5482], ["S", "4c", 0.0084, 0.25, 0.3952], ["S", "4c", 0.1708, 0.25, 0.9897], ["S", "4c", 0.2717, 0.25, 0.714]], "relaxed_in": "r²SCAN", "before_relaxation": {"source": "a measured one from the Crystallography Open Database", "space_group": "Pnma", "cell": {"a": 9.013, "b": 3.766, "c": 13.924}, "sites": [["Pb", "4c", 0.0167, 0.25, 0.1739], ["Zr", "4c", 0.1669, 0.25, 0.5498], ["S", "4c", 0.0113, 0.25, 0.3932], ["S", "4c", 0.1637, 0.25, 0.9908], ["S", "4c", 0.2738, 0.25, 0.7142]]}}, "notes_on_the_results": {"notes": ["Through its 4 S, Pb shares edges with 2 Zr, and corners with 2 Pb (Pb–S–Pb 88°) and 3 Zr. Through its 6 S, Zr shares edges with 2 Pb and 4 Zr, and corners with 3 Pb.", "The relaxed crystal is itself among the listed phases, one from the Materials Project, and the Materials Project or the COD lists a sample in its space group.", "No moments survive from a start with parallel spins.", "The band gap is direct, at a point near k = (0.13, 0, 0). Here k is in the reciprocal axes of the conventional cell.", "Spin–orbit coupling narrows the gap in r²SCAN little, if at all. In our tests on such compounds of Pb, Bi or Po, that gap was typically 20 to 30% narrower than HSE06's, which may itself be too wide."]}, "run_times": {"relaxation_and_ground_state": ["r²SCAN single point, 2 runs (20 atoms): 11 s (16 k-points) and 25 s (20 k-points, spin-polarised) on 4 vCPUs (AMD EPYC).", "r²SCAN relaxation, 2 runs (20 atoms): 14 s (84 k-points, 2 steps) and 21 s (20 k-points, 9 steps) on 16 vCPUs (AMD EPYC).", "r²SCAN single point with band energies, 2 runs (20 atoms, 20 k-points): 11 s (bands at 20 k-points) and 17 s (bands at 92 k-points) on 16 vCPUs (AMD EPYC).", "r²SCAN+SOC single point with band energies, 2 runs (20 atoms, 16 k-points, bands at 14 k-points): 16 to 21 s each on 16 vCPUs (AMD EPYC).", "Together these used 29 vCPU-minutes."]}}